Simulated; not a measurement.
{"formula": "LaAgO2", "space_group": "R-3m", "property": "electronic permittivity and Born charges", "method": {"name": "HSE06 perturbation theory, with the ions held, on the structure from r²SCAN", "program": "dft", "known_error": "In our tests of HSE06 on 19 crystals without moments, the electronic permittivity was typically 2% from the measured one, and at worst 35% too low."}, "notes": ["The indices and the reflectance, at normal incidence, hold well below the gap and above the vibrations, and the polarisability is by Clausius and Mossotti's relation. A single permittivity is a mean over directions, and the single index and the reflectance follow from the mean electronic permittivity. The principal indices are listed lowest first, and the birefringence is their spread.", "Tensors have x along a and y in the plane of a and b, and a Born tensor is that of the atom at its site's listed position, with a row for each direction of the field.", "The structure's stability wasn't tested in HSE06.", "The remaining notes are on the crystal's structure and ground state.", "r²SCAN puts Cu's and Ag's filled d levels too high, so such a compound's gap is typically 0.8 to 1.5 eV too narrow, and can close."], "structure": {"cell": {"a": 3.82, "c": 18.46}, "sites": [["Ag", "3a", 0, 0, 0], ["La", "3b", 0, 0, 0.5], ["O", "6c", 0, 0, 0.1105]], "relaxed_in": "r²SCAN", "starting_structure": "a calculated one from the Materials Project"}, "values": {"electronic_permittivity": 4.06, "refractive_index": 2.02, "principal_refractive_indices": [1.981, 2.032, 2.032], "birefringence": 0.051, "reflectance_below_the_gap": 0.113, "electronic_polarisability_Å3_per_formula_unit": 9.37, "electronic_permittivity_tensor": [[4.13, 0, 0], [0, 4.13, 0], [0, 0, 3.92]], "born_charges_e": [{"site": "Ag", "mean": 0.6, "tensor": [[0.06, 0, 0], [0, 0.06, 0], [0, 0, 1.69]]}, {"site": "La", "mean": 4.09, "tensor": [[4.54, 0, 0], [0, 4.54, 0], [0, 0, 3.19]]}, {"site": "O", "mean": -2.34, "tensor": [[-2.3, 0, 0], [0, -2.3, 0], [0, 0, -2.44]]}]}, "ground_state": {"method": "r²SCAN", "program": "dft", "energy_above_hull_meV_per_atom": 23, "magnetic_order": "none"}, "run_times": {"this_property": ["HSE06 single point (4 atoms, 32 k-points): 7 s on 16 vCPUs (Intel Xeon).", "HSE06 DFPT permittivity and Born charges with their ground state (4 atoms, 32 k-points, further k-points of its own for the field's response): 26 s on 16 vCPUs (Intel Xeon).", "Together these used 8.8 vCPU-minutes."]}}